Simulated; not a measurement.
{"film": "Cu", "face": "Cu(111)", "precursor": "Cu(dmap)2", "co_reactants": ["O2", "H2"], "abbreviations": {"Hdmap": "1-dimethylamino-2-propanol, C5H13NO", "dmap": "1-dimethylamino-2-propoxide, C5H12NO"}, "about": "A calculated cycle of thermal atomic layer deposition (ALD), in growth on one face of the film itself, so it says nothing of nucleation on another material. Its values are calculated, and use a measurement only where they say so. The precursor and the process may never have been tried, and volatility wasn't calculated. * marks an adsorbed species, (g) a gas and (s) a solid. Formulas show which atoms are joined, and no multiple bonds.", "caveat": "In rev-vdW-DF2's tests of this slab with Cl, CO and an adatom, a finer k-mesh than the energies' moved an energy of adsorption by up to 0.02 eV (1.4%), a wider cell (where the site was the same) by 0.03 eV (2.2%), and more held layers by 0.04 eV (3.0%), where the percentages are of those energies' mean size.", "series": ["Thermal ALD on Cu(111) with O2 and then H2, in which the metal's precursor changes", "Thermal ALD on Cu(111) from Cu(dmap)2, in which the co-reactant changes", "Thermal ALD from Cu(dmap)2 and O2 and then H2, in which the film or its face changes"], "conditions": "Cu(dmap)2 at 10 Pa for 2 s, then O2 at 100 Pa for 10 s, then H2 at 100 Pa for 10 s, each followed by 5 s in vacuum.", "method": {"slab": "The slab was cut from the crystal at rev-vdW-DF2's lattice (a = 3.608 Å), and is 6.2 Å thick, with its lowest 50% of atoms held.", "dft": "Plane-wave PAW DFT in our DFT code. Each adsorbed fragment and each step was calculated alone on a slab about 11 to 14 Å wide. Learned potentials proposed poses and paths, and rev-vdW-DF2 gave the structures and the adsorbates' harmonic vibrations. r²SCAN+rVV10, optB88-vdW and RPBE are single points on those. optB88-vdW is close kin to rev-vdW-DF2, so their agreement shows little. RPBE has no dispersion, and can leave a molecule unbound on those structures, which acts as a false barrier to its landing, so its kinetics means little for bulky precursors.", "network": "The steps were listed by rule: the loss of each ligand, the scissions of small fragments, chosen transfers of H and of ligands, and the ways to volatile products. A step outside that list may be faster. A metal complex or silane that any of our cycles doses is taken only in the pose in which it lands, even where a step makes it on the face. Some have a form that is lower by 0.2 to about 2 eV, so such a step can be far too slow. A larger ligand breaks down only by the one or two routes that a rough search with the learned potential PET-MAD found easiest, and takes H in one order. That choice matters: for one Ru precursor, adding other cycles' carbon fragments cut the growth 7 to 600 times, and the precursor's own deposition thousands of times.", "rates": "Harmonic transition-state theory, on the adsorbates' own modes less a saddle's lowest, with those under 50 cm⁻¹ raised to that, and ideal gases with their full entropy. There's no tunnelling, and equivalent paths count once. Diffusion and a molecule's landing in its adsorbed state are assumed to have no barrier. An atom joins or leaves a solid, with no barrier, as a bare adatom. On a flat face a lone one usually lies well above the solid, so the last ligand may leave more easily at a real step or island. A metal atom can also do so with one of the face's O, as at a kink, and in a further run with one halogen. Either can give etching, which may or may not be real. Where DFT's layers of a compound film's own elements, or of Al or Zn, gather into islands, atoms also pass straight between those and the solids, which can speed etching as well as growth, though a step's values are a lone adatom's. Other atoms first have to leave theirs.", "simulation": "Our own mean-field rate equations, with 15 sites a nm² and nothing fitted to measurements, ran from the clean face for up to 100 cycles. Residues can go on building up for thousands, so even a growth that isn't marked as still changing may later fall, or stop. By-products never return, one with a metal, Si or B but no C or H leaves no faster than its vapour pressure in that functional allows (where it isn't also a reactant, and the calculated solids and 100 Pa of O2 can make it up; RPBE's is often many powers of ten above the others', and can give false etching), and the face keeps its structure. In a cycle, residues stay on top and block the face, and a solid that their chemical potentials favour is only noted. The precursor was also run by itself, on the steps that all its cycles on this face share, and once more with its metal's carbides, nitrides, oxides and phosphides free to grow and one atomic layer of the film within reach. Any carbon of its own can also become graphite, with no barrier, in a third such run, and in no other. In those three its own O, and its N except on a nitride, are crowded as its other fragments are. No other solid has a surface of its own, so the model can miss the growth of an oxide that ends a real window. The cycles ended sooner only where they repeated exactly, or were very slow to integrate. Any others are marked as still changing if their deposit varied by over 5% plus 0.005 atoms a nm² in the last 30, unless they swing. A swing's mean can depend on the time steps. Bare foreign adatoms that are under 1e-20 a site name no solid, unless the face also holds islands of them, or bare carbon chains.", "crowding": "A fragment's binding weakens as in DFT's layers of it, or of one with the same two or more atoms other than H, and steeply beyond the densest, which a small cell can make too sharp for a large ligand. Any other, and NH3, is raised by the layer's spreading pressure times its van der Waals footprint, and if it's volatile by at most its binding. Any attraction in DFT's layers is left out, unless single atoms gather into islands. A gas with a calculated vapour pressure counts as volatile above 1e-4 Pa, a sharp switch that can itself start or stop the growth. Only this cycle's own layers lend their curves, so another cycle on this face may crowd the same fragment differently. A molecule that may lie on top of the layer takes almost no room, so one that evaporates slowly can pile up past a layer. A metal complex's saddle is raised as its reactants are, and any other by the mean of its two sides. There are no hydrogen bonds between unlike species, so NH3 and H2O are hindered too much. In 5678 of our rev-vdW-DF2 calculations of a fragment or a saddle in a layer of another, made after this rule was chosen, the mean rise was 0.52 eV, and 0.80 eV by this rule, whose mean error was 0.50 eV (77% of the rises' mean size). 40% of those layers were of O, CO, Cl or F, and 75% on pure metals. A full layer can jam, since a step's products need their whole size in it, which can give a false lack of growth. Growth can be very sensitive to those sizes: making one residue 7% smaller cut one cycle's a hundredfold, and giving fragments that differ only in H their own sizes, in place of one, moved some onsets by over 200 K, in several functionals alike. The model also assumes that H crowds only H, that bare metal atoms crowd only each other, that a co-reactant's own O, N, halogen, Si, B, Al or Zn species crowd only each other (but for O beside a halide or oxide precursor), and that all the rest crowd each other. In DFT's layers those groups do crowd each other. The assumption stands in for a real layer's defects and for reactions on top of it, so the groups' amounts can add up to more than a real face holds. One further run has a single group. Where a layer was calculated in two cells, and its lone fragment binds more strongly in the wider one than in the narrower, that gain is left out, as is any smaller repulsion."}, "checks_against_measurements": ["This model missed our pass mark against published processes (70% of each outcome right, and temperatures within 50 K, better than guessing their median and 75% in order). So did an earlier version, whose cases guided its changes. It ran at its own doses, on flat faces, and is fitted to no case, but wasn't built blind to any. Growth counted, self-limited or not, at any temperature that the paper tried, unless one foreign solid stayed favoured. The figures are rev-vdW-DF2's. Its new cases are too few for a pass. Of 6 processes that grew the metal, it grew it in 3, but all of those are just old cases with one more dose. In 6 that grew an oxide or a nitride, it grew no metal, but nothing else either. For 7 precursors, its temperatures of decomposition were a mean 219 K from the published ones (42% of the absolute temperature; +162 K with its sign), or 120 K (23%; +40 K) if their carbon can become graphite, against 85 K for guessing their median. Many of the published ones are only upper bounds, and one is disputed. On the old cases, which are no test of the changes, it grew the metal in 19 of the 24 that did (RPBE in 4, and rev-vdW-DF2 in 2 if every adsorbate crowds every other), and wrongly in 3 of the 11 that didn't. It was off by 78 K (16%; +58 K) in 18 lowest reported temperatures of growth, against 47 K for guessing, and by 267 K (50%; +255 K) in 8 of decomposition, or 126 K (24%; +37 K) with graphite, against 86 K. Temperatures outside 50 to 650 °C count as those ends, and without graphite 9 of the 15 precursors didn't decompose below 650 °C. Most of the processes that grew the metal burn the ligands of Ru, Rh or Ir, and none confirms the model's growth from a chloride, or of a silicide or an aluminide.", "The model also missed our pass mark on published processes for Co, Cu, Ni, Pt, W and four nitrides, with no silicide or aluminide among them. They were listed beforehand, but the model was then changed after runs on closely related cycles, and a few weren't calculated. In rev-vdW-DF2 it grew the metal in 13 of 15 that did (7 if every adsorbate crowds every other, and 4 in RPBE), though two of those were only a Cu precursor's own decomposition. The count stayed at 13 until more of nitrogen's steps were added, which made it 14, but that came after these results had been seen, so the gain is no test. It grew the metal in just 2 of 12 more that had been set aside as poorer tests. It grew a conducting nitride in 2 of 10 that did, and only from 450 °C. Of 28 that gave an oxide, another nitride or nothing, it wrongly grew the conductor in 11 (4 with that crowding), and nothing in 14. With O₂ or O₃ as the only co-reactant, all 12 processes of Co, Cu, Ni and W really gave oxides, but it gave the metal in 7. It was off by a mean 122 K (23% of the absolute temperature; +89 K with its sign) in 11 lowest reported temperatures of growth, most of all on the nitrides, against 79 K for guessing their median. In 11 temperatures of decomposition, many only bounds and none on Cu or Ni, it was off by 264 K (51%; +264 K), or 135 K (26%; +84 K) with graphite, against 66 K. Those figures count as 650 °C the 2 that didn't grow below that, and the 7 that didn't decompose (1 with graphite).", "Against the tabulated enthalpies of 26 whole reactions of 12 precursors (halides, carbonyls and RuO₄), for each molecule of precursor, the mean absolute error was 1.57 eV (47% of the mean size) in rev-vdW-DF2, 1.59 (47%) in r²SCAN+rVV10, 1.94 (57%) in optB88-vdW and 1.76 (52%) in RPBE. Every one was too far uphill in every method, so the methods' spread doesn't show this error. VASP repeated three of them in all but RPBE, and was a further 0.05 to 0.36 eV uphill (2% to 13% of the error). In rev-vdW-DF2, 93 differences between them of over 0.3 eV (5.1 on average) were 15% off, and 95% had the right sign. So rev-vdW-DF2 missed our pass mark (0.5 eV and 15%). For 3 that burn two precursors' ligands, the mean absolute error was 5.53 eV (8.9% of the mean size) in rev-vdW-DF2, 4.46 (7.1%) in r²SCAN+rVV10, 5.67 (9.1%) in optB88-vdW and 4.88 (7.8%) in RPBE. So rev-vdW-DF2 missed our pass mark (the same).", "Against 15 barriers of small molecules on Ru, Rh, Ir and NiAl, derived from measurements (three are those of functionals that match molecular beams, one of them RPBE), the mean absolute error was 0.41 eV (46% of the mean size) in rev-vdW-DF2, 0.50 (55%) in r²SCAN+rVV10, 0.35 (39%) in optB88-vdW and 0.16 (18%) in RPBE. On average rev-vdW-DF2 put the 7 from the gas 0.56 eV (77%) too low, the 5 splittings on the surface 0.29 eV (31%) too low and the 3 recombinations 0.28 eV (22%) too high. In rev-vdW-DF2, 29 differences between them of over 0.2 eV (0.87 on average) were 58% off, and 86% had the right sign. So rev-vdW-DF2 missed our pass mark (0.2 eV and 25%, with differences under 50% off and 85% right in sign). RPBE met it. Trends between faces are barely tested. No measured case had a halogen, a precursor or a large ligand, or was on Mo or a silicide.", "Against 9 binding energies of H, O and small molecules on Ru, Rh and Ir, derived from measurements, the mean absolute error was 0.33 eV (29% of the mean size) in rev-vdW-DF2, 0.49 (43%) in r²SCAN+rVV10, 0.33 (29%) in optB88-vdW and 0.29 (25%) in RPBE. In rev-vdW-DF2, all of them were too strong. RPBE's error is mostly that of NH₃ and two alkanes, which it binds too weakly or not at all. In rev-vdW-DF2, 7 differences between them of over 0.2 eV (0.61 on average) were 25% off, and 100% had the right sign. So rev-vdW-DF2 missed our pass mark (0.2 eV and 25%, with differences under 50% off and 85% right in sign). Trends between faces are barely tested. No measured case had a halogen, a precursor or a large ligand, or was on Mo or a compound."], "this_network": {"fragments": 122, "steps": {"with a saddle": 230, "with no saddle on their lowest proposed path": 3, "with an estimated top": 1}, "layers": 18}, "how_steps_are_given": "Each functional's list is the reaction energy and the barrier (electronic, in eV), and log10 of the rate constant per second at 200, 300 and 400 °C. All are for the bare face, and count from reactants that lie apart, so crowding changes them. A rate is the constant times each reactant's coverage, and a landing's is for one site at its dose's pressure. The bonds and the prefactor are rev-vdW-DF2's, and the prefactor goes with the electronic barrier at 300 °C. The lists of fastest steps rank only scissions, chosen transfers and desorption, and not additions or most other reverse steps, which may be faster.", "cycle": {"simulation": "rev-vdW-DF2's at 125 °C", "outcome": "unlimited growth", "its last cycle's balance for each Cu atom, to two figures, without traces but with side reactions, which an endless supply of gas can make huge": "Cu(dmap)2(g) → Cu(s) + 0.089 Hdmap(g) + 1.9 CH3N(CH3)CH2C(CH3)O(g) + 0.9 H2(g)", "route": "One closed route along that cycle's net flows, for one unit of Cu. Others run beside it, so its net reaction needn't be the balance. On balance this route takes up no O2 and H2.", "net": {"reaction": "Cu(dmap)2(g) → Cu(s) + 2 CH3N(CH3)CH2C(CH3)O(g) + H2(g)", "electronic energy, and free energy at 200, 300 and 400 °C with each gas at 1 bar, in eV": {"rev-vdW-DF2": [0.31, -1.78, -2.15, -2.52], "r²SCAN+rVV10": [0.69, -1.4, -1.77, -2.14], "optB88-vdW": [0.39, -1.7, -2.07, -2.44], "RPBE": [-0.35, -2.44, -2.81, -3.18]}, "agreement": "The functionals agree on the sign at 300 °C, where they differ by up to 1.04 eV, or 47% of its mean size.", "by_other_methods": {"about": "Enthalpy at 298 K, partly from measurement. The gases and the solid's free atoms are in each method, in Gaussians, with rev-vdW-DF2's vibrations. The atoms condense by their elements' measured enthalpies of sublimation (CRC Handbook, 2000), and a compound forms from its elements in rev-vdW-DF2. It has no spin–orbit coupling, whose lowering of a heavy atom would put deposition further downhill. No rate or simulation uses it. Against the tabulated enthalpies of 12 reductions of gaseous halides and oxides by H₂, the mean absolute error was 0.46 eV (20% of the mean size) in ωB97M-V, 0.55 (23%) in ωB97M(2) and 0.35 (15%) in CCSD(T). So ωB97M-V missed our pass mark (0.5 eV and 15%). On the 26 reactions by which the slabs' methods were checked, the mean absolute error was 0.72 eV (21% of the mean size) in ωB97M-V, 0.85 (25%) in ωB97M(2) and 0.32 (9.4%) in CCSD(T). On the 3 that burn ligands, the mean absolute error was 1.68 eV (2.7% of the mean size) in ωB97M-V, 1.68 (2.7%) in ωB97M(2) and 0.32 (2.1%) in CCSD(T) (on the 1 that gave a value). No scored case had Rh or Ir.", "enthalpy_at_25_°C_eV": {"ωB97M-V": 0.3, "ωB97M(2)": 0.35}}}, "doses": [{"dose": "Cu(dmap)2", "sum": "Cu(dmap)2(g) → Cu(s) + 2 CH3N(CH3)CH2C(CH3)O(g) + H2(g)", "steps": [{"step": "Cu(dmap)2(g) → Cu(dmap)2*", "rev-vdW-DF2": [-2.25, 0.0, 3.7, 3.7, 3.6], "r²SCAN+rVV10": [-2.65, 0.0, 3.7, 3.7, 3.6], "optB88-vdW": [-2.51, 0.0, 3.7, 3.7, 3.6], "RPBE": [0.02, 0.02, -2.1, -1.9, -1.8]}, {"step": "Cu(dmap)2* → Cu(CH3N(CH3)CH2C(CH3)O)(dmap)* + H*", "rev-vdW-DF2": [0.14, 0.81, 6.4, 7.6, 8.5], "r²SCAN+rVV10": [0.08, 0.78, 6.6, 7.8, 8.7], "optB88-vdW": [0.21, 0.86, 5.8, 7.1, 8.1], "RPBE": [-0.06, 0.95, 4.8, 6.4, 7.4], "bonds_at_the_saddle": "C–H 1.72 Å", "log10_prefactor": 14.7}, {"step": "Cu(CH3N(CH3)CH2C(CH3)O)(dmap)* → Cu(dmap)* + CH3N(CH3)CH2C(CH3)O*", "note": "Its lowest proposed path had no saddle. Any further barrier is the height of a pose on that path over the lowest one.", "rev-vdW-DF2": [0.1, 0.14, 11.6, 11.9, 12.1], "r²SCAN+rVV10": [0.0, 0.1, 12.1, 12.5, 12.7], "optB88-vdW": [0.13, 0.13, 11.3, 11.6, 11.9], "RPBE": [0.32, 0.37, 9.3, 10.0, 10.5], "log10_prefactor": 13.2}, {"step": "Cu(dmap)* → Cu* + dmap*", "rev-vdW-DF2": [0.28, 0.6, 7.0, 8.0, 8.8], "r²SCAN+rVV10": [0.29, 0.63, 6.6, 7.7, 8.5], "optB88-vdW": [0.26, 0.57, 7.2, 8.2, 8.9], "RPBE": [0.52, 0.63, 6.7, 7.8, 8.5], "bonds_at_the_saddle": "Cu–N 3.01 Å", "log10_prefactor": 13.3}, {"step": "dmap* → CH3N(CH3)CH2C(CH3)O* + H*", "rev-vdW-DF2": [0.72, 1.18, 2.8, 4.7, 6.1], "r²SCAN+rVV10": [0.82, 1.28, 1.8, 3.8, 5.3], "optB88-vdW": [0.74, 1.22, 2.4, 4.4, 5.8], "RPBE": [0.42, 1.1, 3.7, 5.4, 6.7], "bonds_at_the_saddle": "C–H 1.68 Å", "log10_prefactor": 15.1}, {"step": "CH3N(CH3)CH2C(CH3)O* → CH3N(CH3)CH2C(CH3)O(g)", "times": "2", "rev-vdW-DF2": [0.86, 0.86, 9.5, 10.9, 11.9], "r²SCAN+rVV10": [1.2, 1.2, 5.9, 8.0, 9.4], "optB88-vdW": [1.0, 1.0, 8.0, 9.7, 10.9], "RPBE": [-0.52, 0.0, 13.0, 13.1, 13.1], "log10_prefactor": 18.5}, {"step": "2 H* → H2*", "rev-vdW-DF2": [0.37, 0.91, 4.5, 6.2, 7.4], "r²SCAN+rVV10": [0.67, 1.01, 3.6, 5.4, 6.7], "optB88-vdW": [0.27, 0.94, 4.3, 6.0, 7.2], "RPBE": [0.19, 0.94, 4.3, 6.0, 7.2], "bonds_at_the_saddle": "H–H 1.00 Å", "log10_prefactor": 14.2}, {"step": "H2* → H2(g)", "rev-vdW-DF2": [0.04, 0.04, 11.2, 11.1, 11.0], "r²SCAN+rVV10": [0.05, 0.05, 11.1, 11.1, 11.0], "optB88-vdW": [0.05, 0.05, 11.1, 11.0, 11.0], "RPBE": [-0.02, 0.0, 11.9, 11.6, 11.5], "log10_prefactor": 11.4}, {"step": "Cu* → Cu(s)", "reaction_energy_eV": {"rev-vdW-DF2": -0.81, "r²SCAN+rVV10": -0.97, "optB88-vdW": -0.76, "RPBE": -0.7}}]}]}, "competing_reactions": {"fastest_steps_of_each_reactant_and_ligand": {"Cu(dmap)2*": [{"step": "Cu(dmap)2* → Cu(dmap)* + dmap*", "rev-vdW-DF2": [-0.47, 0.26, 9.4, 9.9, 10.2], "r²SCAN+rVV10": [-0.74, 0.14, 10.6, 10.9, 11.1], "optB88-vdW": [-0.4, 0.27, 9.3, 9.8, 10.2], "RPBE": [-0.17, 0.59, 5.8, 6.9, 7.7], "bonds_at_the_saddle": "Cu–O 2.57 Å", "log10_prefactor": 12.1}, {"step": "Cu(dmap)2* → Cu(CH3N(CH3)CH2C(CH3)O)(dmap)* + H*", "values": "as above"}, {"step": "Cu(dmap)2* + O* → Cu(CH3N(CH3)CH2C(CH3)O)(dmap)* + OH*", "rev-vdW-DF2": [-0.42, 0.83, 6.2, 7.5, 8.5], "r²SCAN+rVV10": [-0.42, 0.98, 4.7, 6.2, 7.3], "optB88-vdW": [-0.37, 0.86, 5.9, 7.3, 8.2], "RPBE": [-0.64, 0.86, 6.0, 7.3, 8.2], "bonds_at_the_saddle": "C–H 1.45 Å, H–O 1.15 Å", "log10_prefactor": 14.8}, {"step": "Cu(dmap)2* → Cu(dmap)2(g)", "rev-vdW-DF2": [2.25, 2.25, -5.4, -1.3, 1.5], "r²SCAN+rVV10": [2.65, 2.65, -9.7, -4.8, -1.5], "optB88-vdW": [2.51, 2.51, -8.2, -3.6, -0.4], "RPBE": [-0.02, 0.0, 13.0, 13.1, 13.1], "log10_prefactor": 18.4}], "O2*": [{"step": "O2* → 2 O*", "rev-vdW-DF2": [-2.51, 0.09, 12.3, 12.4, 12.5], "r²SCAN+rVV10": [-2.81, 0.12, 12.0, 12.2, 12.4], "optB88-vdW": [-2.51, 0.08, 12.4, 12.6, 12.6], "RPBE": [-2.35, 0.13, 11.9, 12.1, 12.3], "bonds_at_the_saddle": "O–O 1.74 Å", "log10_prefactor": 13.3}, {"step": "O2* → O2(g)", "rev-vdW-DF2": [0.99, 0.99, 6.3, 8.0, 9.2], "r²SCAN+rVV10": [1.16, 1.16, 4.5, 6.6, 8.0], "optB88-vdW": [1.06, 1.06, 5.6, 7.4, 8.7], "RPBE": [0.18, 0.18, 13.0, 13.1, 13.1], "log10_prefactor": 16.8}], "H2*": [{"step": "H2* → H2(g)", "values": "as above"}, {"step": "H2* → 2 H*", "rev-vdW-DF2": [-0.37, 0.55, 4.8, 5.6, 6.2], "r²SCAN+rVV10": [-0.67, 0.33, 7.1, 7.5, 7.7], "optB88-vdW": [-0.27, 0.67, 3.5, 4.6, 5.3], "RPBE": [-0.19, 0.75, 2.7, 3.9, 4.7], "bonds_at_the_saddle": "H–H 1.00 Å", "log10_prefactor": 10.4}], "dmap*": [{"step": "dmap* → CH3N(CH3)CH2C(CH3)O* + H*", "values": "as above"}]}, "the_precursor_alone": {"about": "One dose and purge of the precursor on the clean face at 400 °C, in rev-vdW-DF2's simulation.", "gases_given_off_less_taken_up_per_nm2": {"CH3N(CH3)CH2C(CH3)O(g)": 250000, "Cu(dmap)2(g)": -120000, "H2(g)": 120000, "Hdmap(g)": 360}, "left_on_each_nm2": {}, "one_of_its_routes": "Cu(dmap)2(g) → Cu(s) + 2 CH3N(CH3)CH2C(CH3)O(g) + H2(g)", "steps": [{"step": "Cu(dmap)2(g) → Cu(dmap)2*", "values": "as above"}, {"step": "Cu(dmap)2* → Cu(dmap)* + dmap*", "values": "as above"}, {"step": "Cu(dmap)* → Cu* + dmap*", "values": "as above"}, {"step": "dmap* → CH3N(CH3)CH2C(CH3)O* + H*", "times": "2", "values": "as above"}, {"step": "CH3N(CH3)CH2C(CH3)O* → CH3N(CH3)CH2C(CH3)O(g)", "times": "2", "values": "as above"}, {"step": "2 H* → H2*", "values": "as above"}, {"step": "H2* → H2(g)", "values": "as above"}, {"step": "Cu* → Cu(s)", "values": "as above"}]}, "by_thermodynamics": {"about": "Each reactant's most favourable overall reaction by itself or with the film, whatever its rate, among the calculated solids and this network's gases, by rev-vdW-DF2's free energy at 300 °C.", "Cu(dmap)2": {"reaction": "Cu(dmap)2(g) → Cu(s) + 3 C(s) + CO2(g) + N2(g) + 6 CH4(g)", "electronic energy, and free energy at 200, 300 and 400 °C with each gas at 1 bar, in eV": {"rev-vdW-DF2": [-3.91, -9.41, -10.43, -11.43], "r²SCAN+rVV10": [-3.74, -9.24, -10.25, -11.26], "optB88-vdW": [-3.98, -9.49, -10.5, -11.51], "RPBE": [-5.63, -11.13, -12.14, -13.15]}, "agreement": "The functionals agree on the sign at 300 °C, where they differ by up to 1.89 eV, or 17% of its mean size."}, "O2": {"reaction": "4 Cu(s) + O2(g) → 2 Cu2O(s)", "electronic energy, and free energy at 200, 300 and 400 °C with each gas at 1 bar, in eV": {"rev-vdW-DF2": [-2.82, -2.08, -1.93, -1.79], "r²SCAN+rVV10": [-2.95, -2.21, -2.06, -1.92], "optB88-vdW": [-3.21, -2.47, -2.33, -2.18], "RPBE": [-1.99, -1.24, -1.1, -0.95]}, "agreement": "The functionals agree on the sign at 300 °C, where they differ by up to 1.23 eV, or 66% of its mean size."}, "H2": "none"}, "decomposition_in_the_gas": {"method": "Single points in Gaussian bases in our DFT code, on PBE0-D3(BJ) structures, for the single steps that a search with the learned potential OrbMol-v2 found likeliest. Saddles have transition-state theory's rates, and bonds that break without one a ceiling, from rejoining at every collision. The rates are for 10 Pa of the vapour in 100 Pa of N2, and are forward ones alone, so less is lost where the products rejoin. Surfaces, chains and routes of several steps aren't counted, and can be far faster. Against 5 measured rates of silanes' and aluminium alkyls' eliminations at high pressure, the rates were off by a mean factor of 18.1 in ωB97M-V, 19.8 in PBE0-D3(BJ) and 86.0 in r²SCAN-D4. As free-energy barriers, in ωB97M-V, 8 differences between them of over 0.2 eV (0.68 on average) were 29% off, and 100% had the right sign. So ωB97M-V missed our pass mark (tenfold, with differences under 50% off and 85% right in sign). No transition metal's rate was checked, nor the slowing at low pressure. These rates aren't in the simulation.", "Cu(dmap)2": {"fastest_at_400_°C": "Cu(dmap)2 → CuH(dmap) + CH3N(CH3)CH2C(CH3)O", "log10 of the calculated channels' forward rate per second at 200, 300 and 400 °C": {"ωB97M-V": [-3.4, -0.4, 1.7], "PBE0-D3(BJ)": [-2.5, 0.4, 2.4], "r²SCAN-D4": [-1.3, 1.3, 3.2], "ωB97M(2)": [-3.2, -0.2, 1.9]}}, "O2": {"fastest_at_400_°C": "O2 → 2 O", "log10 of a ceiling on the calculated channels' forward rate per second at 200, 300 and 400 °C": {"ωB97M-V": [-48.3, -38.7, -32.0], "PBE0-D3(BJ)": [-49.1, -39.4, -32.5], "r²SCAN-D4": [-51.4, -41.2, -34.1], "ωB97M(2)": [-47.9, -38.4, -31.7], "CCSD(T)": [-45.8, -36.6, -30.2]}}, "H2": {"fastest_at_400_°C": "H2 → 2 H", "log10 of a ceiling on the calculated channels' forward rate per second at 200, 300 and 400 °C": {"ωB97M-V": [-39.8, -31.6, -25.8], "PBE0-D3(BJ)": [-38.0, -30.1, -24.5], "r²SCAN-D4": [-39.4, -31.3, -25.6], "ωB97M(2)": [-39.8, -31.6, -25.8], "CCSD(T)": [-40.2, -31.9, -26.1]}}}}, "simulated_growth": {"about": "Simulated every 25 °C. Growth is the metal's atoms a nm² in the last cycle, and counts from 0.15. It's unlimited, as in chemical vapour deposition, if it's over 30 or if a dose of the precursor by itself still deposits over a quarter as much after 200 to 1,900 s of it, on the shared steps, which lack any traps or routes that this cycle's add. That deposit may then still be changing, by tenfold or more. What one reactant deposits otherwise is named at about that share, and etching is a net loss of the metal. Such rates assume an endless supply of gas. Self-limited growth needn't be saturated, since the cycle may clear the residues that stop a reactant by itself. A window is where growth is self-limited, the metal's share of the deposit is within 9 at.% of the film's, the precursor doesn't go on depositing with its residues, and no foreign solid is named. One is named only if it's favoured at the end of every dose (in unlimited growth, of the precursor's), among the elements and the incomplete set of compounds, nearly all binary, that were calculated. The face also has to hold over one atom a nm² of each of its foreign elements, even if only in whole ligands, so a solid may be favoured within a window too. Of several, the one that gains most for each of its atoms is named, though another may be more stable. All four functionals put every checked deposition from a halide, a carbonyl or RuO4 too far uphill, by about half of its enthalpy's mean size, so a lack of growth, or etching, may be false even where they agree.", "doubt": "Published ALD with this precursor runs at 80 to 175 °C, so any deposition by itself there, and the unlimited growth that follows from it, are probably false. As the precursor lands, a ligand already lets go of much of its hold on the metal, so its binding includes that, and its first barriers aren't those of the whole molecule. Whether a search finds such a form is partly chance, and can make similar precursors' binding differ by over 2 eV. The precursor's carbon has no sink in the model's main runs, so any that stays shuts the face, and limits the growth by assumption. A lack of deposition by the precursor alone, or a window's upper end, is therefore no sign that it's stable. In the other limit, if its carbon can also become graphite with no barrier, which may be too easy, the precursor alone first goes on depositing at 50 °C in rev-vdW-DF2. Only bare C atoms and chains become graphite, so any other fragments can jam the face, and delay that by over 100 K. Near or below the simulated amounts of O*, DFT's layers rebuild the face or react, so their saturation is unsure, and a real face may go on reacting.", "rev-vdW-DF2": {"outcomes": {"50 to 75 °C": "no growth of Cu, with solid CuO favoured", "100 °C": "no growth of Cu, with solid Cu2O favoured", "125 to 650 °C": "unlimited growth"}, "°C": [100, 150, 200, 250, 300, 350, 400], "Cu in a cycle": [0, 2500, 14000, 65000, 130000, 130000, 120000], "Cu from the precursor alone, with no sink for its carbon": [1000, 2500, 14000, 65000, 130000, 130000, 120000], "Cu from the precursor alone, if its residues can form solids, and its carbon graphite, with no barrier": [1000, 2500, 14000, 65000, 130000, 130000, 120000], "C left in broken ligands by its first dose": [0, 0, 0, 0, 0, 0, 0], "at_100_°C_where_the_cycles_give_no_growth": {"left_on_each_nm2": {"O*": 7.2, "CuO(dmap)*": 1.4, "CH2C(O)CHNCHO*": 1.1, "N*": 0.11}, "most_limiting_step": "None was confirmed. Making H2* → 2 H* ten times faster both ways raises the growth a few cycles later from 0.0042 to 2.2e+02, the most of 26 tried that pile up no residue, but that gain fades. Over the last 20 of 200 more cycles the mean growth is 0.37 with that haste, and 0.0045 without. No other step was followed so long."}}, "r²SCAN+rVV10": {"outcomes": {"50 to 100 °C": "no growth of Cu, with solid CuO favoured", "125 to 175 °C": "unlimited growth, with solid Cu3N (which is unstable to its elements at 300 °C, and so stands for an impure film) favoured", "200 to 350 °C": "unlimited growth", "375 to 625 °C": "unlimited growth, with solid C favoured", "650 °C": "unlimited growth"}, "°C": [100, 150, 200, 250, 300, 350, 400], "Cu in a cycle": [0.034, 160, 5500, 22000, 82000, 130000, 120000], "Cu from the precursor alone, with no sink for its carbon": [330, 760, 5400, 22000, 82000, 130000, 120000], "Cu from the precursor alone, if its residues can form solids, and its carbon graphite, with no barrier": [330, 760, 5400, 22000, 82000, 130000, 120000], "still_changing_in_the_last_cycle": "125 °C", "earlier_cycles_that_did_grow_where_the_last_doesn't,_if_ten_or_more": {"100 °C": 25}, "C left in broken ligands by its first dose": [0, 0.13, 0.042, 0.024, 0.014, 0.0089, 0.43], "at_100_°C_where_the_cycles_give_no_growth": {"left_on_each_nm2": {"O*": 4.8, "CH2C(O)CHNCHO*": 2.4, "CuO(dmap)*": 0.33, "H*": 0.23}, "most_limiting_step": "H* + O* → OH*, in the dose and purge of H2. Its barrier on the bare face is 1.22 eV. Made ten times faster both ways, it raises the growth a few cycles later from 0.035 to 5.8, the most of 17 tried that pile up no residue. Over the last 20 of 200 more cycles the mean growth is 3.8 with that haste, and 0.046 without."}}, "optB88-vdW": {"outcomes": {"50 to 100 °C": "no growth of Cu, with solid CuO favoured", "125 °C": "unlimited growth, with solid C favoured", "150 to 200 °C": "unlimited growth, with solid Cu3N (which is unstable to its elements at 300 °C, and so stands for an impure film) favoured", "225 to 650 °C": "unlimited growth"}, "°C": [100, 150, 200, 250, 300, 350, 400], "Cu in a cycle": [0, 870, 8200, 38000, 120000, 130000, 120000], "Cu from the precursor alone, with no sink for its carbon": [88, 910, 8300, 38000, 120000, 130000, 120000], "Cu from the precursor alone, if its residues can form solids, and its carbon graphite, with no barrier": [88, 910, 8300, 38000, 120000, 130000, 120000], "earlier_cycles_that_did_grow_where_the_last_doesn't,_if_ten_or_more": {"100 °C": 11}, "C left in broken ligands by its first dose": [0, 0, 0, 0, 0, 0, 0], "at_100_°C_where_the_cycles_give_no_growth": {"left_on_each_nm2": {"O*": 8.8, "CuO(dmap)*": 1.4, "CH2C(O)CHNCHO*": 0.71, "CH3N(CH2)CHO*": 0.47}, "most_limiting_step": "The face is still slowly filling with C and O, of which the doses remove less than they bring."}}, "RPBE": {"outcomes": {"50 to 200 °C": "no growth of Cu, with solid Cu2O favoured", "225 to 650 °C": "no growth of Cu"}, "°C": [100, 150, 200, 250, 300, 350, 400], "Cu in a cycle": [0, 0, 0, 0, 0, 0, 0], "Cu from the precursor alone, with no sink for its carbon": [0, 0, 0, 0, 0, 0, 0], "Cu from the precursor alone, if its residues can form solids, and its carbon graphite, with no barrier": [0, 0, 0, 0, 0, 0, 0], "C left in broken ligands by its first dose": [0, 0, 0, 0, 0, 0, 0], "at_400_°C_where_the_cycles_give_no_growth": {"left_on_each_nm2": {}, "most_limiting_step": "Cu(dmap)2* → Cu(dmap)* + dmap*, in the dose and purge of Cu(dmap)2. Its barrier on the bare face is 0.59 eV. Made ten times faster both ways, it raises the growth a few cycles later from 2.8e-06 to 2.1e-05, the most of 15 tried that pile up no residue. Over the last 20 of 200 more cycles the mean growth is 2.1e-05 with that haste, and 2.8e-06 without."}}, "rev-vdW-DF2, if every adsorbate crowds every other": {"50 to 350 °C": "no growth of Cu, with solid CuO favoured", "375 to 650 °C": "unlimited growth"}}, "one_simulated_cycle": {"about": "Cycle 100 of rev-vdW-DF2's simulation at 125 °C, on each nm². Only the largest amounts are given.", "doses": [{"dose": "Cu(dmap)2", "gases_given_off_less_taken_up": {"CH3N(CH3)CH2C(CH3)O(g)": 2300, "Cu(dmap)2(g)": -1200, "H2(g)": 1100, "Hdmap(g)": 110, "H2O(g)": 5.3}, "left_after_its_purge": {}}, {"dose": "O2", "gases_given_off_less_taken_up": {"O2(g)": -4.4}, "left_after_its_purge": {"O*": 8.9}}, {"dose": "H2", "gases_given_off_less_taken_up": {"H2O(g)": 3.6, "H2(g)": -3.6}, "left_after_its_purge": {"O*": 5.3}}]}, "simulated_window_up_to_400_°C": {"rev-vdW-DF2": "none", "r²SCAN+rVV10": "none", "optB88-vdW": "none", "RPBE": "none", "agreement": "No functional has one.", "rev-vdW-DF2, if every adsorbate crowds every other": "none", "solids_within_a_cycle": "At 125 °C rev-vdW-DF2 favours solid CuO after O2, by 0.32 eV an atom; and Cu2O after H2, by 0.03 eV an atom. The model keeps such atoms on top, for another dose to remove, so a real film may be less pure, or that solid."}}